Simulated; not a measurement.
{"formula": "Ba2AuP", "space_group": "R3m", "property": "spin–orbit splittings at the band edges", "method": {"name": "r²SCAN with spin–orbit coupling", "program": "dft", "known_error": "In our tests on 11 semiconductors with no atom heavier than tellurium, r²SCAN's split-off energies were typically 5% under the measured ones (in Carrier and Wei, arXiv:cond-mat/0403409), while its gaps are usually too narrow, and its spin splittings have had only one test against measurement (Sakano et al., arXiv:1205.3005)."}, "notes": ["The bands, and so the gap, were made self-consistent with spin–orbit coupling, with no atom moved.", "Coordinates of k are in the reciprocal axes of the conventional cell."], "caution": "The crystal's structure or ground state is in some doubt; see the notes after the results.", "structure": {"cell": {"a": 4.596, "c": 23.549}, "sites": [["Ba", "3a", 0, 0, 0], ["Ba", "3a", 0, 0, 0.1875], ["Au", "3a", 0, 0, 0.4279], ["P", "3a", 0, 0, 0.5932]], "relaxed_in": "r²SCAN+rVV10", "starting_structure": "a calculated one from the Alexandria database"}, "values": {"r²SCAN_gap_without_the_coupling_eV": 0.94, "r²SCAN_gap_with_the_coupling_eV": 0.87, "valence_top_at": "near k = (0.47, 0.04, 0.47)", "conduction_bottom_at": "near k = (0, 0.51, 0.85)", "valence_spin_splitting_meV": 26, "valence_spin_splitting_coefficient_α_eV_Å": 0.22, "conduction_spin_splitting_meV": 42, "conduction_spin_splitting_coefficient_α_eV_Å": 0.5}, "ground_state": {"method": "r²SCAN+rVV10", "program": "dft", "energy_above_hull_meV_per_atom": 102, "magnetic_order": "none"}, "notes_on_the_results": {"notes": ["Without the coupling, neither edge is a threefold level that lies clear of the other bands, so no split-off energy is given.", "Spins at the valence edge: the band's two branches lie 26 meV apart. The edge lies 0.059 Å⁻¹ from the zone-boundary point k = (0.5, 0, 0.5), where time reversal makes them meet, and 6.3 meV higher than the band there. Near that point they part by 2αk, with a linear coefficient α of 0.22 eV Å along [0 1 0] and next to nothing across it. The spins keep mostly to one axis, along [2 1 −3]. Their component along it makes up 100% of their squared length, with each direction of k weighted by its splitting squared. Rashba's pattern makes up 50% of the spins' squared length, with the same weights.", "Spins at the conduction edge: the band's two branches lie 42 meV apart. The edge lies 0.042 Å⁻¹ from the zone-boundary point k = (0, 0.5, 1), where time reversal makes them meet, and 9.3 meV lower than the band there. Near that point they part by 2αk, with a linear coefficient α of 0.50 eV Å roughly along [1 3 −2], 0.23 along [1 0 0], and next to nothing at right angles to both. The spins circle round the point at right angles to k, in Rashba's pattern. Their component along any one axis makes up at most 83% of their squared length, with each direction of k weighted by its splitting squared. The points that are equivalent to it, or nearly, have other axes, and over them all the share is 41%. Rashba's pattern makes up 87% of the spins' squared length, with the same weights.", "The remaining notes are on the crystal's structure and ground state.", "Another structure of this formula, one built by analogy with a form of Ba₂AuAs, in space group Fm-3m, lies 69 meV per atom below the crystal.", "At its size, the gap in r²SCAN+rVV10 is typically 20 to 40% too narrow, by our tests, and can be under half the real one."]}, "run_times": {"this_property": ["r²SCAN single point, 2 runs (4 atoms): 5 s (64 k-points) and 10 s (256 k-points) on 4 vCPUs (AMD EPYC).", "r²SCAN single point with band energies, 2 runs (4 atoms, 196 k-points): 11 s (bands at 26 k-points) and 15 s (bands at 98 k-points) on 4 vCPUs (AMD EPYC).", "r²SCAN+SOC single point with band energies (4 atoms, 108 k-points, with a search for the band edges over many further k-points): 11 s on 16 vCPUs (AMD EPYC).", "Together these used 5.7 vCPU-minutes."]}}